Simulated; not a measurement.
{"formula": "Ca4TeSe3", "space_group": "P2/c", "property": "orbital make-up of the electronic states", "method": {"name": "r²SCAN+rVV10, with Löwdin's projections of the states", "program": "our DFT code", "known_error": "In our tests on 61 crystals, our DFT code and VASP agreed within 0.05 eV on a centre and 1 point on a share nine times in ten, but another choice of orbitals often changes a share by 10 to 60% of itself, and typically moves a centre by 0.1 eV, or by 0.3 for an early metal's d and 0.7 for a metal's p."}, "notes": ["Our DFT code projects the states on free atoms' orbitals, made orthogonal by Löwdin's method, and our own script averages over energy, so counts and shares are approximate.", "A shell's centre is the mean energy of the middle 80% of its filled states, over all its element's atoms, and its marks are the means around their 10% and 90% points. Its count includes its share of the bonds, so a formally empty shell has one too.", "Energies are from the valence-band top, and states are counted down to −17 eV. A shell may have gaps between its marks, so its centre is a mean and needn't be a level. Weight in a distant band can pull a mark far out, and the centre too.", "The shares of the highest filled and the lowest empty state are means over any states that are degenerate with them. Those within 0.3 eV can differ, since a flatter band nearby can outweigh that state.", "The rest of the states lies in shells that aren't named, such as most elements' outer s, or in no orbital, as between the atoms. Most metals' empty p shells aren't projected on, so their neighbours' counts and shares take in part of that weight.", "The empty d shell of Ca is projected on for the shares, and not for the counts.", "The d shell of Ca is wide enough to take in part of the neighbours' states, so its weight in the filled states can be too high.", "These states are calculated without spin–orbit coupling, which would split Se 4p and Te 5p.", "The remaining notes are on the crystal's structure and ground state.", "The gap in r²SCAN+rVV10 is typically 20 to 30% too narrow, by our tests.", "With spin–orbit coupling a gap in r²SCAN+rVV10 is usually too narrow, so it needn't be nearer the real one than the gap without."], "values": {"filled_shells": {"Te 5s": {"electrons_per_atom": 1.8, "centre_eV": -9.9, "lower_mark_eV": -10.0, "upper_mark_eV": -9.7}, "Te 5p": {"electrons_per_atom": 5.4, "centre_eV": -1.39, "lower_mark_eV": -2.8, "upper_mark_eV": -0.5}, "Se 4p": {"electrons_per_atom": 5.4, "centre_eV": -1.83, "lower_mark_eV": -2.9, "upper_mark_eV": -1.0}}, "shares_within_0.3_eV_of_the_valence_band_top_percent": {"Se 4p": 49, "Te 5p": 44, "Ca 3d": 6, "the rest": 1}, "shares_within_0.3_eV_of_the_conduction_band_bottom_percent": {"Ca 3d": 91, "Se 4p": 1, "Te 5p": 1, "the rest": 7}, "shares_of_the_highest_filled_state_percent": {"Se 4p": 51, "Te 5p": 46, "Ca 3d": 2, "the rest": 1}, "shares_of_the_lowest_empty_state_percent": {"Ca 3d": 93, "the rest": 7}}, "structure": {"cell": {"a": 7.377, "b": 8.523, "c": 7.371, "beta": 109.51}, "sites": [["Ca", "4g", 0.2521, 0.1178, 0.0077], ["Ca", "4g", 0.2634, 0.3673, 0.4978], ["Te", "2e", 0, 0.6257, 0.25], ["Se", "2e", 0, 0.1231, 0.25], ["Se", "2f", 0.5, 0.3728, 0.25], ["Se", "2f", 0.5, 0.8769, 0.25]], "relaxed_in": "r²SCAN+rVV10", "starting_structure": "a calculated one from the Alexandria database"}, "ground_state": {"method": "r²SCAN+rVV10", "program": "our DFT code", "energy_above_hull_meV_per_atom": 20, "magnetic_order": "none"}, "run_times": {"this_property": ["Our DFT code, r²SCAN+rVV10 single point with density of states, 2 runs (16 atoms, 48 k-points, 448-point k-mesh for the density of states): 54 to 55 s each on 16 vCPUs (AMD EPYC).", "Of these, the runs added for the analysis of the shells (methods run: r²SCAN+rVV10) used 15 vCPU-minutes.", "Of these, the runs added for the analysis of the band edges (methods run: r²SCAN+rVV10) used 14 vCPU-minutes.", "A calculation may also rest on runs that weren't added for it."]}}